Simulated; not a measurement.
{"formula": "Sr5Mo2N7", "space_group": "P-1", "property": "band gap under pressure", "method": {"name": "r²SCAN, from cells of slightly less and more volume with the shape and atoms relaxed, at 0 K", "program": "dft", "known_error": "In our tests of r²SCAN on nine mostly stiff crystals without moments, the gap's dE/d ln V was on average 1.0 eV from the measured one and its dE/dP 7 meV per GPa, though a soft crystal's error per GPa can be many times that."}, "notes": ["The remaining notes are on the crystal's structure and ground state.", "The gap in r²SCAN is typically 20 to 30% too narrow, by our tests."], "caution": "Some of these results are doubtful; see the notes after them.", "values": {"gap_slope_with_pressure_meV_per_GPa": 8.6, "gap_slope_with_log_volume_eV": -0.58, "least_direct_gap_slope_with_log_volume_eV": -0.58, "hydrostatic_bulk_modulus_GPa": 67.8}, "structure": {"cell": {"a": 6.453, "b": 9.26, "c": 9.316, "alpha": 64.71, "beta": 83.38, "gamma": 89.38}, "sites": [["Sr", "2i", 0.0959, 0.2087, 0.4241], ["Sr", "2i", 0.2057, 0.4158, 0.6483], ["Sr", "2i", 0.237, 0.0115, 0.0595], ["Sr", "2i", 0.3473, 0.5904, 0.1746], ["Sr", "2i", 0.3972, 0.845, 0.7383], ["Mo", "2i", 0.0783, 0.3563, 0.0252], ["Mo", "2i", 0.3802, 0.785, 0.4134], ["N", "2i", 0.0318, 0.5518, 0.8234], ["N", "2i", 0.0892, 0.8082, 0.9645], ["N", "2i", 0.15, 0.6729, 0.3989], ["N", "2i", 0.2694, 0.9491, 0.4584], ["N", "2i", 0.3476, 0.2991, 0.0514], ["N", "2i", 0.451, 0.1359, 0.783], ["N", "2i", 0.4672, 0.3465, 0.4223]], "relaxed_in": "r²SCAN", "starting_structure": "a measured one from the Crystallography Open Database"}, "ground_state": {"method": "r²SCAN", "program": "dft", "energy_above_hull_meV_per_atom": 0, "band_gap_eV": 1.42, "magnetic_order": "none"}, "notes_on_the_results": {"notes": ["With 2% less and more volume (steps of 0.02 in ln V), and the shape and atoms relaxed, the pressure changes by +1.39 and −1.32 GPa, which is a bulk modulus of 67.8 GPa. Each 1% of volume changes a by 0.32%, b by 0.38% and c by 0.28%, and the angles too.", "The r²SCAN gap changes by +15 meV when squeezed and by −8 meV when stretched, so dE/d ln V is −0.58 eV and dE/dP is 8.6 meV per GPa. The two sides differ, so that slope is rough.", "The gap stays direct, so the least direct gap has nearly the same slope.", "A slope of under 1 eV in the volume is within the method's error, so even its sign is unsure."]}, "run_times": {"this_property": ["r²SCAN relaxation in a fixed cell, 9 runs (28 atoms, 80 k-points): from 42 s (3 steps) to 75 s (6 steps) on 16 vCPUs (AMD EPYC), summing to 9.3 min.", "r²SCAN single point with band energies, 3 runs (28 atoms, 24 k-points): from 20 s (bands at 53 k-points) to 28 s (bands at 80 k-points) on 16 vCPUs (AMD EPYC), summing to 70 s.", "Together these used 2.8 vCPU-hours."]}}